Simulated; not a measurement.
{"formula": "ZrTi3N4", "space_group": "Pm-3m", "property": "plasma frequency and Fermi velocity", "method": {"name": "r²SCAN", "program": "The DFT code and BoltzTraP2 26.3.1", "known_error": "In our tests on 28 metals, its plasma frequencies missed the measured ones by 13% in the median and were mostly too high, most of all in the magnets Fe and FeSn, at 1.7 and 2.6 times the measured."}, "notes": ["BoltzTraP2 interpolated the bands from 572 irreducible k-points. The sums over the Fermi surface are at 300 K, without spin–orbit coupling. The plasma frequency is Drude's, unscreened. All electrons are taken to have one mean free path λ, which isn't calculated. Correlations that make electrons heavier are left out."], "values": {"plasma_frequency_eV": 7.47, "rms_fermi_velocity_1e5_m_per_s": 7.19, "resistivity_times_mean_free_path_1e-16_ohm_m2": 6.46}, "structure": {"cell": {"a": 4.343}, "sites": [["Zr", "1a", 0, 0, 0], ["Ti", "3c", 0, 0.5, 0.5], ["N", "1b", 0.5, 0.5, 0.5], ["N", "3d", 0.5, 0, 0]], "relaxed_in": "r²SCAN", "starting_structure": "an ordered model of a disordered alloy, made by putting other elements into a structure from the Materials Project or the Crystallography Open Database and relaxing it with the learned potential PET-OMat"}, "ground_state": {"method": "r²SCAN", "program": "dft", "energy_above_hull_meV_per_atom": 74, "magnetic_order": "none"}, "run_times": {"this_property": ["r²SCAN single point with band energies, 6 runs (8 atoms, 9×9×9 k-mesh): from 7 s (bands at 44 k-points) to 14 s (bands at 320 k-points) on 4 vCPUs (AMD EPYC), summing to 64 s.", "r²SCAN single point with band energies (8 atoms, 9×9×9 k-mesh, bands at 572 k-points): 9 s on 16 vCPUs (AMD EPYC).", "BoltzTraP2, band interpolation and Boltzmann transport, 4 runs (8 atoms, 6 bands): from 13 s (44 irreducible k-points) to 18 s (572 irreducible k-points) on 4 vCPUs (AMD EPYC), summing to 59 s.", "Together these used 11 vCPU-minutes."]}}